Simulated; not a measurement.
{"formula": "BaSe", "space_group": "Fm-3m", "property": "the optical frequencies, with the atoms that move in each", "method": {"name": "lattice dynamics at Γ, starting from the crystal as relaxed in rev-vdW-DF2", "program": "VASP 6.6.1", "run_in": "rev-vdW-DF2", "as_run": ["VASP calculated the vibrations at Γ from displacements in rev-vdW-DF2, for the relaxed crystal."], "in_general": "The harmonic frequencies at the zone centre of the primitive cell are calculated in the ground state's own method and magnetic order, for a metal or an insulator. They leave out the longitudinal shift, anharmonicity and the rest of the zone, so they can't show that a crystal is stable. Against 15 or more crystals' measurements, r²SCAN's and HSE06's highest frequency was typically 2 or 3% off, more if soft. Our DFT code gives the force constants, or VASP the forces on displaced atoms, from which our own scripts take them. The scripts impose the crystal's symmetry and the acoustic sum rule, and find the modes."}, "notes": ["VASP calculated the vibrations at Γ from displacements in rev-vdW-DF2, for the relaxed crystal."], "values": {"lowest_optical_vibration_at_Γ_in_cm⁻¹": 108, "highest_vibration_at_Γ_without_the_longitudinal_shift_in_cm⁻¹": 108}, "structure": {"cell": {"a": 6.599}, "sites": [["Ba", "4a", 0, 0, 0], ["Se", "4b", 0.5, 0.5, 0.5]], "relaxed_in": "rev-vdW-DF2", "starting_structure": "a measured one from the Crystallography Open Database"}, "notes_on_the_results": {"notes": ["Optical vibrations at Γ in cm⁻¹: 108 (×3). Its kinetic energy is 63% Se and 37% Ba. In a polar crystal these are the transverse frequencies.", "Each element's frequency in cm⁻¹, if one of its atoms moved in every primitive cell, all in step, with the other atoms held, as a root mean square over sites and directions: Ba 65 and Se 86. The root mean square of all the frequencies at Γ, with the three acoustic ones as zero, is 76 cm⁻¹."]}, "run_times": {"this_calculation": ["VASP, rev-vdW-DF2 forces in one displaced cell for Γ phonons, 2 runs (2 atoms, 6×6×6 k-mesh): 23 to 24 s each on 16 vCPUs (AMD EPYC)."]}}